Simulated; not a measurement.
{"formula": "Li2MnPoO6", "space_group": "Pnn2", "property": "refractive index and optical absorption", "method": {"name": "r²SCAN by independent particles, moved to HSE06's gap, without excitons, local fields, phonons or spin–orbit coupling", "program": "dft", "known_error": "We have no test on magnets, and in our tests on 54 other crystals with direct gaps over 1.2 eV, it missed the refractive index measured below the gap by 3% on average."}, "notes": ["In a magnet one shift for all transitions is crude, and those within an ion's own shell, which colour many such crystals, are missing. If p, d or f levels of Po form a band edge, spin–orbit coupling mixes them, which can brighten a weak or forbidden transition, though not one that parity forbids, and can shrink the spread between polarisations.", "The onsets share the error of HSE06's gap. In our tests on 44 magnetic insulators of 3d metals, HSE06 missed the measured gap, mostly an edge of absorption, by 0.7 eV on average, and was usually too wide.", "The remaining notes are on the crystal's structure and ground state.", "Nearly all the compounds of Po from which the hull is built are copies of like elements' compounds, so a missing competing phase is likelier than usual.", "r²SCAN can choose the wrong magnetic order, or give one to a crystal that really has none."], "caution": "The crystal's structure or ground state is in some doubt; see the notes after the results.", "values": {"refractive_index_at_long_wavelengths": 2.33, "electronic_permittivity": 5.45, "refractive_index_at_589_nm": 2.5, "refractive_index_at_589_nm_by_polarisation": {"along a": 2.35, "along b": 2.64, "along c": 2.51}, "birefringence_at_long_wavelengths": 0.241, "birefringence_at_589_nm": 0.295, "abbe_number": 8.7, "onset_of_direct_absorption_at_1_per_μm_eV": 2.9, "onset_above_band_gap_eV": 0.15, "onset_of_direct_absorption_at_10_per_μm_eV": 3.12, "direct_absorption_at_589_nm_per_μm": 0, "efficiency_of_an_ideal_solar_cell_0.5_μm_thick_by_direct_absorption_percent": 5.5}, "structure": {"cell": {"a": 4.888, "b": 5.126, "c": 8.425}, "sites": [["Li", "2a", 0, 0, 0], ["Li", "2b", 0, 0.5, 0.3851], ["Mn", "2a", 0, 0, 0.5958], ["Po", "2b", 0, 0.5, 0.7858], ["O", "4c", 0.2044, 0.3092, 0.6015], ["O", "4c", 0.2081, 0.8424, 0.7619], ["O", "4c", 0.2347, 0.8358, 0.4437]], "relaxed_in": "r²SCAN", "starting_structure": "a guess, made by putting other elements into another crystal's structure, with its cell estimated from like compounds, by learned potentials and a fit to DFT's volumes"}, "ground_state": {"method": "r²SCAN", "program": "dft", "energy_above_hull_meV_per_atom": 97, "magnetic_order": "antiferromagnetic"}, "notes_on_the_results": {"notes": ["Every transition is moved up by 1.14 eV, which makes the least direct gap 2.86 eV, as in HSE06. The band gap in HSE06 is 2.75 eV, and without phonons nothing is absorbed between the two.", "The transition across r²SCAN's least direct gap is weak: its Kane energy 2|p|²/m is 0.02 eV, as a mean over polarisations (0.01 along a, 0.04 along b and 0.00 along c). Several states lie at each end, and the Kane energy is summed over those at one end. The first transition at that point whose mean Kane energy is 1 eV or more lies 1.39 eV higher.", "Some polarisation reaches 1 per μm at 2.87 eV, and at 2.96 eV all of them do, a spread of 0.09 eV. By axis, it is first reached at 2.95 eV along a, 2.87 eV along b and 2.96 eV along c.", "Up to 10 eV, the mean ε₂, smoothed by 0.1 eV, has peaks of 6.5 at 4.6 eV and 3.8 at 8.2 eV.", "Sunlight (AM1.5G) offers 3.5 mA/cm² above the band gap of 2.75 eV, of which a film 500 nm thick on a mirror, with no reflection at its front, absorbs 2.4 by direct transitions. With only the radiative loss of a perfect absorber with that gap, a film's efficiency would be 5.5%.", "The remaining notes are on the crystal's structure and ground state.", "Without a U, the gap in r²SCAN of a compound with moments on an open d shell can be several times too narrow."]}, "run_times": {"this_property": ["HSE06 single point with band energies (40 atoms, 3×3×3 k-mesh, bands at 5 k-points, spin-polarised): 2.2 min on 32 vCPUs (Intel Xeon).", "r²SCAN single point with independent-particle optics, 2 runs (40 atoms, 96 k-points, spin-polarised): 83 s (1 k-point for the optics, 73 empty bands) and 32 min (120 empty bands, k·p interpolation between the k-points) on 16 vCPUs (Intel Xeon).", "Together these used 10 vCPU-hours."]}}